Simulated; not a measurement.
{"formula": "PbB5O7F3", "space_group": "Cmc2_1", "property": "electronic permittivity and Born charges", "method": {"name": "HSE06 perturbation theory, with the ions held, on the structure from r²SCAN", "program": "dft", "known_error": "In our tests of HSE06 on 19 crystals without moments, the electronic permittivity was typically 2% from the measured one, and at worst 35% too low."}, "notes": ["The indices and the reflectance, at normal incidence, hold well below the gap and above the vibrations, and the polarisability is by Clausius and Mossotti's relation. A single permittivity is a mean over directions, and the single index and the reflectance follow from the mean electronic permittivity. The principal indices are listed lowest first, and the birefringence is their spread.", "Tensors have x along a and y in the plane of a and b, and a Born tensor is that of the atom at its site's listed position, with a row for each direction of the field. An element's sites are numbered in the structure's order.", "The structure's stability wasn't tested in HSE06.", "The values leave out spin–orbit coupling.", "The remaining notes are on the crystal's structure and ground state.", "The gap in r²SCAN is typically 20 to 30% too narrow, by our tests.", "With spin–orbit coupling a gap in r²SCAN is usually too narrow, so it needn't be nearer the real one than the gap without."], "values": {"electronic_permittivity": 2.58, "refractive_index": 1.6, "principal_refractive_indices": [1.524, 1.629, 1.658], "birefringence": 0.135, "reflectance_below_the_gap": 0.054, "electronic_polarisability_Å3_per_formula_unit": 14.6, "electronic_permittivity_tensor": [[2.75, 0, 0], [0, 2.32, 0], [0, 0, 2.65]], "born_charges_e": [{"site": "Pb", "mean": 3.28, "tensor": [[3.66, 0, 0], [0, 2.78, 0], [0, -0.13, 3.4]]}, {"site": "B1", "mean": 2.46, "tensor": [[2.46, 0, 0], [0, 2.42, -0.46], [0, 0.14, 2.51]]}, {"site": "B2", "mean": 2.65, "tensor": [[2.58, -0.2, 0.06], [-0.07, 2.48, 0.16], [0.02, -0.22, 2.9]]}, {"site": "B3", "mean": 2.15, "tensor": [[2.98, 0.39, -0.18], [0.12, 1.26, 0.58], [-0.05, 0.89, 2.2]]}, {"site": "O1", "mean": -1.73, "tensor": [[-2.3, 0, 0], [0, -1.38, -0.49], [0, -0.53, -1.5]]}, {"site": "O2", "mean": -1.68, "tensor": [[-2.49, -0.29, -0.13], [-0.29, -0.84, 0.06], [-0.18, -0.12, -1.71]]}, {"site": "O3", "mean": -1.73, "tensor": [[-1.91, 0.14, -0.35], [0.15, -0.89, 0.45], [-0.28, 0.63, -2.39]]}, {"site": "O4", "mean": -1.72, "tensor": [[-2.07, 0.18, 0.31], [0.25, -1.0, -0.53], [0.33, -0.63, -2.08]]}, {"site": "F1", "mean": -1.16, "tensor": [[-0.58, 0, 0], [0, -2.09, 0.63], [0, 0.47, -0.82]]}, {"site": "F2", "mean": -1.1, "tensor": [[-0.71, -0.29, -0.07], [-0.16, -1.87, 0.04], [-0.06, -0.06, -0.71]]}]}, "structure": {"cell": {"a": 10.05, "b": 8.762, "c": 8.091}, "sites": [["Pb", "4a", 0, 0.232, 0], ["B", "4a", 0, 0.178, 0.3879], ["B", "8b", 0.1354, 0.3586, 0.5794], ["B", "8b", 0.2327, 0.2386, 0.3241], ["O", "4a", 0, 0.3136, 0.503], ["O", "8b", 0.1142, 0.1751, 0.2805], ["O", "8b", 0.1526, 0.2816, 0.7363], ["O", "8b", 0.2417, 0.3223, 0.4657], ["F", "4a", 0, 0.0471, 0.4931], ["F", "8b", 0.1327, 0.4819, 0.1036]], "relaxed_in": "r²SCAN", "starting_structure": "a measured one from the Crystallography Open Database"}, "ground_state": {"method": "r²SCAN", "program": "dft", "energy_above_hull_meV_per_atom": 0, "magnetic_order": "none"}, "run_times": {"this_property": ["HSE06 single point (32 atoms, 8 k-points): 39 s on 16 vCPUs (Intel Xeon).", "HSE06 DFPT permittivity and Born charges with their ground state (32 atoms, 8 k-points, further k-points of its own for the field's response): 2.7 min on 16 vCPUs (Intel Xeon).", "Together these used 54 vCPU-minutes."]}}